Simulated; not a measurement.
{"formula": "ScZr12In3", "space_group": "P4/mmm", "property": "Bader charges", "method": {"name": "r²SCAN, with Bader's analysis of the density", "program": "our DFT code", "known_error": "In our tests on over 100 crystals, our DFT code's and VASP's mean charges of an element differed by 0.01 e in the median, and by about 0.3 e at most, in perchlorates, where our DFT code's match a calculation with all the electrons."}, "notes": ["Sites are numbered by element in the order of the structure's list, and are given only where an element's atoms differ by 0.05 e or more.", "A Bader charge is not an oxidation state: in a salt it's usually smaller, and in an alloy it also counts how the atoms share the space.", "Our own script averages the atoms' charges, and gives any maximum of the density on a bond between two like atoms of a non-metal or metalloid to those atoms.", "Electrons between the atoms, as in an electride, count as an atom's unless the density has a maximum there."], "values": {"mean_charges_e": {"Sc": 1.19, "Zr": 0.27, "In": -1.48}, "charges_of_unlike_sites_e": {"Zr1": -0.18, "Zr2": 0.48, "Zr3": 0.43, "Zr4": 0.02, "Zr5": 0.5}, "mean_basin_volumes_Å3": {"Sc": 13.3, "Zr": 21.9, "In": 28.8}}, "structure": {"cell": {"a": 4.483, "c": 18.012}, "sites": [["Sc", "1a", 0, 0, 0], ["Zr", "1c", 0.5, 0.5, 0], ["Zr", "1d", 0.5, 0.5, 0.5], ["Zr", "2h", 0.5, 0.5, 0.2546], ["Zr", "4i", 0, 0.5, 0.1275], ["Zr", "4i", 0, 0.5, 0.3766], ["In", "1b", 0, 0, 0.5], ["In", "2g", 0, 0, 0.2523]], "relaxed_in": "r²SCAN", "starting_structure": "a calculated one from the Alexandria database"}, "ground_state": {"method": "r²SCAN", "program": "our DFT code", "energy_above_hull_meV_per_atom": 29, "magnetic_order": "none"}, "run_times": {"this_property": ["Our DFT code, r²SCAN single point with Bader charges (16 atoms, 676 k-points): 30 s on 16 vCPUs (AMD EPYC)."]}}